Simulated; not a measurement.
{"formula": "Ba8PtO2", "space_group": "C2/m", "property": "electric field gradients and quadrupole couplings", "method": {"name": "r²SCAN+rVV10", "program": "dft", "known_error": "In our tests on 74 crystals, none a known magnet or with a U, 83 quadrupole couplings lay typically 10% from the measured ones, but small ones can be far off, and in four salts with nearly degenerate d orbitals Fe's Mössbauer splittings were mostly 1.6 to 3 times too large."}, "notes": ["The gradients are for atoms at rest. Vzz is the tensor's principal value of largest size. A coupling is the size of eQVzz/h, for the isotope's tabulated quadrupole moment Q (Stone, IAEA, INDC(NDS)-0833, 2021). A site's number counts its element's sites in the structure's order.", "Spin–orbit coupling is left out, which can move the gradients at and beside Pt. In our tests it moved some heavy elements' by next to nothing, and Bi's in Bi₂Se₃ by over half.", "The gradients are those of the magnetic state, whose order, uneven filling of the orbitals or slight distortion can give a site a gradient or an asymmetry that the structure's symmetry forbids. Where it makes a site's atoms differ, the largest is given. An NQR line leaves out the hyperfine field of that order, which would split it.", "The remaining notes are on the crystal's structure and ground state.", "r²SCAN+rVV10 can give a metal moments that are too large, or that the real one lacks, and can choose the wrong order."], "caution": "Some of these results are doubtful; see the notes after them.", "structure": {"cell": {"a": 14.359, "b": 10.219, "c": 7.355, "beta": 92.36}, "sites": [["Ba", "4i", 0.1669, 0, 0.3041], ["Ba", "4i", 0.3596, 0, 0.7319], ["Ba", "8j", 0.1097, 0.1954, 0.7697], ["Pt", "2a", 0, 0, 0], ["O", "4i", 0.1948, 0, 0.6487]], "relaxed_in": "r²SCAN+rVV10", "starting_structure": "a calculated one from the Alexandria database"}, "values": {"sites": {"Ba1": {"Vzz_1e21_V_per_m2": -18.3, "asymmetry": 0.02, "isotope": "137Ba", "quadrupole_coupling_size_MHz": 104, "highest_NQR_line_MHz": 52.1}, "Ba2": {"Vzz_1e21_V_per_m2": -15.8, "asymmetry": 0.08, "isotope": "137Ba", "quadrupole_coupling_size_MHz": 89.9, "highest_NQR_line_MHz": 45.0}, "Ba3": {"Vzz_1e21_V_per_m2": -12.2, "asymmetry": 0.24, "isotope": "137Ba", "quadrupole_coupling_size_MHz": 69.8, "highest_NQR_line_MHz": 35.3}, "Pt": {"Vzz_1e21_V_per_m2": null}, "O": {"Vzz_1e21_V_per_m2": -0.76, "asymmetry": 0.13, "Vzz_axis": "along a", "isotope": "17O", "quadrupole_coupling_size_MHz": 0.473, "highest_NQR_line_MHz": 0.141}}}, "ground_state": {"method": "r²SCAN+rVV10", "program": "dft", "energy_above_hull_meV_per_atom": 27, "magnetic_order": "ferromagnetic", "kind_of_order_is_decided_in_this_method": false}, "notes_on_the_results": {"notes": ["In 10²¹ V/m², Vzz comes out as +11.7 (asymmetry 0.07) at Pt. That isn't given as a value, since it's what is left of large parts that cancel, on which our codes have disagreed.", "By Löwdin's projections, O's p orbital along the axis of Vzz holds 1.66 electrons, and the two across it 1.65 each on average. These counts move charge from anions to cations, so they compare only between sites with like neighbours, and to about 0.03 electron. In our tests an imbalance of under 0.2 electron followed the gradient poorly.", "At Ba1, Ba2 and Ba3, a coarser mesh of k-points may change the gradient by up to a quarter, or by 0.04 × 10²¹ V/m² where it is small.", "The remaining notes are on the crystal's structure and ground state.", "The magnetic order is undecided, since no order with opposed spins was tried."]}, "run_times": {"this_property": ["r²SCAN+rVV10 single point with electric field gradients, 2 runs (11 atoms, spin-polarised): 10 min (192 k-points) and 64 min (384 k-points) on 16 vCPUs (AMD EPYC).", "r²SCAN+rVV10 single point (11 atoms, 192 k-points, spin-polarised): 15 min on 16 vCPUs (AMD EPYC).", "Together these used 24 vCPU-hours."]}}